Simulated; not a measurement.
{"formula": "Sc2Ni2Ga", "space_group": "C2/c", "property": "optical response and colour of a metal", "method": {"name": "r²SCAN", "program": "dft", "known_error": "In our tests on 21 metals, its reflectance near 633 nm missed the measured one by 4 percentage points in the median, but by 19 to 28 in copper, TiN and AuAl₂, and in an earlier test by 38 in VN."}, "notes": ["The spectrum is that of independent particles, without local fields or spin–orbit coupling. The free electrons' damping isn't calculated, but taken as 0.1 eV. The transitions between bands are smeared by 0.1 eV, and their lifetimes, which would smooth peaks and dips, are left out.", "A reflectance is a flat surface's at normal incidence, and the colour is that of its mirror reflection in daylight. They and ε are means over polarisations. The film is free-standing and has that mean ε, and the sunlight is AM1.5G. The sphere is far smaller than the wavelength, and a value for a range is a mean over photon energy.", "The lowest plasmon is taken as the first energy at which ε₁ rises through zero with an ε₂ under 2, or under 5 if that zero is sharp. The strongest peak of energy loss can lie far higher. Over 8 eV ε₁ often grazes zero, so the plasmon can be many eV wide, and another zero could have counted. Its energy hasn't been tested against measurement."], "caution": "The crystal's structure or ground state is in some doubt; see the notes after the results.", "values": {"unscreened_plasma_energy_of_free_electrons_eV": 3.24, "least_unscreened_plasma_energy_over_polarisations_eV": 2.43, "polarisation_of_plasmon_and_onset": "in the direction in which the crystal conducts best", "lowest_plasmon_eV": 14.06, "interband_onset_eV": null, "reflectance_percent": {"450 nm": 50, "550 nm": 52, "633 nm": 55, "650 nm": 56}, "permittivity_at_633_nm": {"ε1": -2.9, "ε2": 18}, "interband_ε2": {"0.5 eV": 80, "0.75 eV": 47, "1 eV": 38, "1.25 eV": 30, "1.5 eV": 25, "2 eV": 18, "3 eV": 13, "5 eV": 8.4}, "plasmonic_quality_−ε1/ε2_at_633_nm": 0.16, "colour_CIELAB": {"L*": 77, "a*": 2, "b*": 2, "C*": 3}, "sunlight_absorbed_by_an_opaque_piece_percent": 40, "daylight_through_a_10_nm_film_percent": 27, "width_of_hyperbolic_range_eV": 0.0, "absorption_of_a_small_sphere_in_water_um2_per_um3": {"400 to 700 nm": 17, "700 to 1350 nm": 5.3}, "mean_interband_ε2_from_800_to_2500_nm": 40}, "structure": {"cell": {"a": 8.857, "b": 4.998, "c": 7.369, "beta": 104.84}, "sites": [["Sc", "8f", 0.1494, 0.1569, 0.1482], ["Ni", "8f", 0.134, 0.3591, 0.5006], ["Ga", "4e", 0, 0.6658, 0.25]], "relaxed_in": "r²SCAN", "starting_structure": "a calculated one from the Alexandria database"}, "ground_state": {"method": "r²SCAN", "program": "dft", "energy_above_hull_meV_per_atom": 8, "magnetic_order": "none"}, "notes_on_the_results": {"notes": ["The free electrons' plasma energy is 3.24 eV (4.0 perpendicular to the ab plane, 3.1 along b and 2.4 along a). The plasmon is given for light polarised in the direction in which the crystal conducts best. That polarisation's ε₁ first rises through zero at 2.46 eV, but with an ε₂ of 12 that is too damped to count as a plasmon. The lowest zero that is sharp, or has little loss, is the plasmon at 14.06 eV.", "For light polarised in the direction in which the crystal conducts best, the ε₂ of the transitions between bands is already over 1 at 0.3 eV, the lowest energy that is looked at, so no onset is given. A clear window, in which it stays under 1 just above the plasmon, is looked for only where the plasmon lies under 5 eV.", "At 633 nm, depending on the polarisation, the reflectance runs from 51 to 60%, a contrast of 8 points by the unrounded values.", "The absorption of a small sphere of it in water has no strong, clear peak between 0.5 and 5 eV, but rises to 60 μm² per μm³ by 5 eV. The sphere's plasmon needs ε₁ near −3.5 and a small ε₂.", "From 0.3 eV, the lowest energy that is looked at, to 1.31 eV, ε₁ is negative for one polarisation and positive for another, and that is the widest of several such stretches. But to count as hyperbolic it has to be larger in size than ε₂ in both, and no such range is 0.05 eV wide. Within that stretch it comes nearest at 0.68 eV, where ε is −57 + 60i nearly perpendicular to the ab plane and 20 + 54i at 4° from a.", "The remaining notes are on the crystal's structure and ground state.", "The crystal lies 8 meV per atom above another structure of this formula, one built by analogy with a form of Y₂Ni₂Ga, in space group Immm."]}, "run_times": {"this_property": ["r²SCAN single point with independent-particle optics (10 atoms, 405 k-points, 160 bands, k·p interpolation between the k-points): 70 s on 16 vCPUs (AMD EPYC)."]}}